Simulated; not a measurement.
{"material": "amorphous SiO₂/largely crystalline HfO₂ with an oxide layer of 75% Gd and 25% V", "family": "dipole layers between amorphous silica and largely crystalline hafnia", "design": {"dopant": "V", "codopant": "Gd", "share": 75}, "added_cations_1e14_per_cm2": {"Gd": 5.44, "V": 1.81}, "method": "Learned potentials made this structure. NEP89 quenched the two films, and PET-MAD relaxed them, and then, with every mass set to 25 u, melted the middle of the stack at 5000 K, held it at 3200 K for 4.5 ps, cooled it to 1400 K in 9 ps and then to 100 K, and relaxed it. r²SCAN in VASP at 420 eV (PAW, Γ point, dipole correction) then relaxed it for up to 12 steps, towards 0.12 eV/Å. Atoms tagged 0 stayed where the potentials put them, and those tagged 2 moved as one body. A threshold shift is the vacuum step of a blank, which is the same stack with a layer of HfO₂, less this stack's. The learned potential is poor for open 4f shells, so it melted Y in place of Gd, and only the DFT relaxation tells the two apart. There Gd is trivalent, with its 4f electrons held in the core, so their levels are left out of the gap. Our DFT code has no PAW file of Eu, Gd or Yb with 4f in the core, so VASP calculated these cells. The undoped ones are our DFT code's.", "check_against_measurements": "This method missed its check: for six elements, differences between mean shifts were 0.32 V off, where 0.25 was allowed and predicting no change gives 0.44. That supports a large change's direction, and not its size. The other quantities are unchecked. Measured with Gd alone, in other stacks: about −0.35 V from a cap of unknown dose, though +0.11 V without the gate's silicon overlayer (Caraveo-Frescas et al., Applied Physics Letters, 2012). No measured shift was compared for V.", "limits": "There is no silicon channel, gate metal or fixed charge, and the layer was put at the interface by hand. The potentials have no explicit long-range electrostatics. PET-MAD's energies favour large dipoles more than r²SCAN's do, so it probably exaggerates differences between layers. The slab's free faces can set its gap. The melt's height is fixed by an assumed volume for each oxide, which the added thickness mostly repeats.", "note": "This is one small glass. Its step scatters from glass to glass by 0.6 to 1.2 V, depending on the layer, so only the mean of many is a prediction. A state's shares are of its weight inside VASP's PAW spheres, and another division would give other shares.", "zero_of_the_shifts": "The blank only adds HfO₂ to HfO₂, which should shift nothing, yet its vacuum step lies 0.26 ± 0.05 V from that of the stack with no layer, for an unknown cause. So the zero of these shifts is unsure by about that much, and those from the blank were mostly more negative than the measured ones.", "threshold_shift_of_all_cells_V": {"mean": -0.349, "standard_error": 0.066, "cells": 128, "mean_from_the_stack_with_no_layer": -0.084}, "r2SCAN": {"vacuum_step_hafnia_less_silica_eV": -1.212, "slab_gap_eV": 2.056, "highest_filled_state_shares": {"O": 0.91, "Si": 0.0, "Hf": 0.02, "Gd": 0.06, "V": 0.0}, "lowest_empty_state_shares": {"O": 0.15, "Si": 0.0, "Hf": 0.03, "Gd": 0.02, "V": 0.8}, "threshold_shift_V": -0.055, "largest_force_left_eV_per_angstrom": 0.17, "dopants": {"Gd": {"effective_coordination_number": 5.34, "oxygen_bond_angstrom": 2.281, "share_of_its_oxygens_on_Si": 0.36, "share_of_its_oxygens_on_Hf": 0.61}, "V": {"effective_coordination_number": 4.21, "oxygen_bond_angstrom": 1.756, "share_of_its_oxygens_on_Si": 0.11, "share_of_its_oxygens_on_Hf": 0.56}}, "Si_O_Si_bridges": 42, "oxygens_on_one_Si": 12, "O_O_bonds": 0}, "structure_from_the_learned_potentials": {"cell_angstrom": [10.5, 10.5, 29.0], "elements": "O O Si O O O O O O Si Si O Si Si Si O O O Si O O O Si O O O Si Si O O Si O O O Si O Si O O Si O O O O O Si O Si O Si Si O O Si Si Si O O O O O Si O O O O Si Si O O O O Hf O O Hf Hf O O Hf O O O Hf O O O O O O O O O Hf O O O Hf Hf O O Hf O Hf O O Hf O Hf O Hf O O O Hf O Hf Hf O O O O O Hf Hf O Hf Hf Hf Hf O O O O O O Hf O O O O Hf O O O O O Gd O O O Gd O V O O O Gd O V O Gd O O Gd Gd", "tags": "0111101110000010111110111110000101101110001000100110001101101110110101012112212111112221121122221122211112222121211112222211211211111122112222221111111111111111111111", "positions_angstrom": [[4.499, 5.243, 7.877], [2.126, 2.622, 9.346], [6.458, 4.964, 11.109], [5.496, 7.188, 13.833], [6.009, 4.859, 12.664], [5.368, 9.921, 7.706], [6.363, 3.438, 10.57], [9.488, 10.358, 10.054], [1.088, 8.603, 9.91], [0.792, 3.009, 8.527], [7.914, 2.068, 6.253], [8.447, 5.785, 8.386], [2.76, 0.124, 5.512], [0.438, 2.083, 5.742], [9.054, 6.079, 9.865], [2.792, 8.955, 5.099], [8.77, 5.433, 13.703], [8.353, 10.322, 13.155], [8.85, 6.549, 14.818], [8.72, 8.107, 14.196], [9.092, 7.715, 9.861], [0.823, 3.657, 5.358], [5.273, 5.632, 13.871], [6.117, 1.004, 9.699], [10.105, 8.671, 12.034], [8.807, 2.033, 11.717], [1.429, 1.878, 12.717], [3.788, 9.513, 7.9], [1.086, 4.467, 7.808], [6.609, 2.054, 5.248], [2.963, 7.455, 5.93], [3.556, 4.548, 10.271], [4.731, 3.863, 5.622], [4.126, 2.098, 11.013], [4.201, 5.758, 9.433], [4.02, 1.155, 5.094], [2.951, 3.129, 10.619], [8.0, 5.452, 11.012], [7.798, 2.101, 14.301], [8.201, 5.135, 6.929], [9.337, 1.757, 5.5], [6.716, 5.608, 6.36], [0.682, 1.048, 11.509], [8.079, 3.522, 6.957], [2.84, 0.066, 7.132], [6.01, 0.874, 8.122], [3.247, 7.0, 9.844], [5.057, 2.26, 5.78], [9.622, 5.495, 6.159], [9.862, 1.335, 10.622], [5.727, 1.987, 10.911], [3.342, 8.028, 7.407], [1.396, 0.926, 5.052], [5.08, 5.308, 6.348], [2.65, 8.432, 10.368], [9.575, 9.264, 13.42], [7.493, 1.018, 7.443], [4.379, 9.664, 14.615], [2.02, 5.081, 15.738], [1.676, 6.366, 5.947], [5.642, 5.99, 10.163], [7.825, 1.364, 12.918], [10.063, 2.561, 9.549], [4.261, 6.503, 5.549], [3.484, 9.541, 9.501], [10.367, 5.357, 10.41], [0.707, 5.04, 6.296], [10.081, 8.853, 10.429], [0.707, 1.94, 7.324], [1.95, 3.232, 11.911], [5.08, 1.998, 7.393], [6.346, 1.315, 12.241], [9.1, 4.784, 22.409], [5.33, 10.041, 20.22], [5.451, 4.96, 15.405], [3.848, 2.197, 23.514], [7.348, 2.198, 23.516], [3.451, 2.596, 17.949], [5.598, 6.146, 23.889], [1.162, 6.947, 16.877], [9.62, 7.768, 19.772], [0.277, 8.514, 17.414], [4.256, 5.244, 18.021], [0.406, 1.3, 19.926], [0.344, 8.921, 22.133], [9.101, 3.342, 23.938], [3.848, 8.92, 22.13], [2.262, 2.268, 20.134], [2.033, 10.2, 20.321], [3.852, 6.198, 21.93], [7.514, 5.64, 18.326], [7.11, 2.974, 18.192], [7.343, 8.919, 22.131], [9.093, 10.033, 22.416], [7.346, 6.2, 21.93], [9.094, 0.898, 23.888], [0.389, 9.82, 14.189], [3.963, 6.508, 19.798], [5.596, 10.036, 22.419], [7.353, 3.67, 22.122], [2.097, 3.339, 23.932], [3.653, 0.669, 19.716], [7.345, 0.353, 18.578], [7.238, 1.842, 19.823], [5.182, 2.189, 20.022], [0.349, 6.2, 21.929], [5.601, 4.786, 22.407], [5.597, 0.901, 23.895], [0.345, 7.443, 23.519], [9.38, 10.346, 20.247], [3.847, 7.444, 23.519], [2.598, 0.91, 13.206], [9.092, 8.588, 23.943], [5.227, 4.922, 20.342], [0.55, 6.393, 19.859], [4.069, 10.322, 17.888], [7.811, 6.857, 19.847], [0.347, 2.197, 23.513], [2.096, 6.144, 23.885], [3.851, 3.668, 22.12], [2.097, 0.898, 23.886], [0.344, 0.949, 21.929], [2.312, 5.035, 20.296], [5.92, 9.325, 18.349], [7.343, 7.444, 23.52], [2.45, 0.217, 15.802], [3.776, 3.583, 19.626], [2.096, 10.031, 22.414], [9.341, 9.586, 18.298], [2.504, 9.531, 13.782], [8.877, 10.383, 16.404], [9.232, 2.511, 19.842], [5.358, 7.86, 16.855], [6.052, 10.278, 16.406], [3.854, 0.949, 21.932], [2.096, 8.587, 23.942], [6.043, 6.076, 17.08], [2.256, 7.22, 18.908], [7.344, 0.95, 21.932], [0.349, 3.669, 22.118], [5.594, 8.591, 23.948], [2.1, 4.783, 22.407], [9.097, 6.146, 23.887], [5.599, 3.344, 23.934], [2.746, 8.672, 11.985], [9.42, 2.675, 16.614], [7.515, 6.652, 15.757], [6.495, 8.644, 14.998], [4.67, 1.829, 15.616], [7.699, 8.327, 18.324], [10.202, 6.473, 15.655], [7.451, 1.615, 16.424], [9.19, 5.273, 20.286], [4.163, 0.275, 16.043], [3.669, 5.273, 13.632], [0.332, 0.637, 18.097], [0.437, 2.448, 13.833], [0.151, 1.056, 15.882], [5.663, 7.471, 19.502], [2.194, 5.962, 14.261], [1.031, 5.73, 13.146], [9.938, 4.364, 12.334], [2.229, 7.589, 14.926], [0.346, 5.52, 18.095], [9.1, 4.033, 18.213], [3.728, 3.742, 16.256]]}, "structure_after_r2SCAN": {"cell_angstrom": [10.5, 10.5, 29.0], "elements": "O O Si O O O O O O Si Si O Si Si Si O O O Si O O O Si O O O Si Si O O Si O O O Si O Si O O Si O O O O O Si O Si O Si Si O O Si Si Si O O O O O Si O O O O Si Si O O O O Hf O O Hf Hf O O Hf O O O Hf O O O O O O O O O Hf O O O Hf Hf O O Hf O Hf O O Hf O Hf O Hf O O O Hf O Hf Hf O O O O O Hf Hf O Hf Hf Hf Hf O O O O O O Hf O O O O Hf O O O O O Gd O O O Gd O V O O O Gd O V O Gd O O Gd Gd", "tags": "0111101110000010111110111110000101101110001000100110001101101110110101012112212111112221121122221122211112222121211112222211211211111122112222221111111111111111111111", "positions_angstrom": [[4.499, 5.243, 7.877], [2.142, 2.624, 9.318], [6.512, 5.002, 11.09], [5.674, 7.381, 13.756], [6.072, 4.974, 12.647], [5.368, 9.921, 7.706], [6.402, 3.463, 10.594], [9.561, 10.374, 9.91], [1.139, 8.59, 9.9], [0.792, 3.009, 8.527], [7.914, 2.068, 6.253], [8.447, 5.785, 8.386], [2.76, 0.124, 5.512], [0.438, 2.083, 5.742], [9.104, 6.082, 9.843], [2.792, 8.955, 5.099], [8.873, 5.59, 13.712], [8.38, 10.452, 13.249], [9.005, 6.722, 14.802], [8.897, 8.261, 14.182], [9.149, 7.715, 9.836], [0.823, 3.657, 5.358], [5.391, 5.837, 13.824], [6.141, 1.023, 9.697], [10.088, 8.835, 11.967], [8.795, 1.992, 11.591], [1.453, 1.942, 12.617], [3.788, 9.513, 7.9], [1.086, 4.467, 7.808], [6.609, 2.054, 5.248], [2.963, 7.455, 5.93], [3.576, 4.591, 10.24], [4.731, 3.863, 5.622], [4.152, 2.141, 10.973], [4.239, 5.793, 9.422], [4.02, 1.155, 5.094], [2.982, 3.168, 10.565], [8.054, 5.476, 11.0], [7.912, 2.416, 14.098], [8.201, 5.135, 6.929], [9.337, 1.757, 5.5], [6.716, 5.608, 6.36], [0.699, 1.091, 11.435], [8.079, 3.522, 6.957], [2.84, 0.066, 7.132], [6.01, 0.874, 8.122], [3.327, 7.054, 9.862], [5.057, 2.26, 5.78], [9.622, 5.495, 6.159], [9.88, 1.339, 10.534], [5.749, 2.011, 10.904], [3.342, 8.028, 7.407], [1.396, 0.926, 5.052], [5.08, 5.308, 6.348], [2.698, 8.471, 10.376], [9.678, 9.435, 13.384], [7.493, 1.018, 7.443], [4.536, 9.858, 14.511], [2.126, 5.265, 15.707], [1.676, 6.366, 5.947], [5.698, 6.002, 10.119], [7.856, 1.469, 12.851], [10.048, 2.593, 9.504], [4.261, 6.503, 5.549], [3.499, 9.589, 9.498], [10.413, 5.351, 10.38], [0.707, 5.04, 6.296], [10.124, 8.883, 10.359], [0.707, 1.94, 7.324], [1.979, 3.298, 11.845], [5.08, 1.998, 7.393], [6.35, 1.335, 12.245], [9.324, 5.378, 22.274], [5.595, 10.659, 20.087], [5.595, 5.198, 15.364], [4.073, 2.791, 23.38], [7.573, 2.792, 23.382], [3.85, 2.86, 18.009], [5.822, 6.74, 23.755], [1.323, 7.346, 16.784], [9.816, 8.283, 19.64], [0.377, 8.887, 17.231], [4.386, 5.608, 17.96], [0.623, 1.806, 19.793], [0.569, 9.514, 21.998], [9.325, 3.936, 23.804], [4.072, 9.513, 21.995], [2.43, 2.853, 19.997], [2.273, 10.8, 20.19], [4.076, 6.792, 21.796], [7.628, 6.079, 18.298], [7.272, 3.413, 18.02], [7.567, 9.512, 21.997], [9.317, 10.626, 22.282], [7.57, 6.794, 21.796], [9.318, 1.492, 23.754], [0.519, 9.989, 14.085], [4.138, 7.036, 19.678], [5.82, 10.63, 22.284], [7.577, 4.263, 21.988], [2.322, 3.933, 23.798], [3.901, 1.247, 19.557], [7.562, 0.797, 18.428], [7.45, 2.293, 19.673], [5.466, 2.772, 20.011], [0.573, 6.794, 21.795], [5.825, 5.38, 22.273], [5.821, 1.495, 23.761], [0.569, 8.037, 23.384], [9.569, 10.878, 20.15], [4.071, 8.038, 23.384], [2.642, 1.026, 13.144], [9.316, 9.182, 23.809], [5.441, 5.506, 20.229], [0.738, 6.902, 19.751], [4.252, 10.665, 17.812], [7.995, 7.346, 19.736], [0.571, 2.79, 23.378], [2.32, 6.738, 23.751], [4.075, 4.262, 21.986], [2.321, 1.491, 23.751], [0.568, 1.543, 21.795], [2.54, 5.613, 20.203], [6.126, 9.764, 18.269], [7.567, 8.037, 23.386], [2.585, 0.274, 15.736], [4.029, 4.112, 19.596], [2.32, 10.625, 22.279], [9.53, 10.011, 18.233], [2.644, 9.666, 13.754], [9.037, 10.719, 16.3], [9.435, 3.007, 19.651], [5.548, 8.165, 16.826], [6.204, 10.594, 16.284], [4.078, 1.543, 21.797], [2.32, 9.181, 23.807], [6.181, 6.368, 17.009], [2.433, 7.718, 18.743], [7.568, 1.543, 21.798], [0.573, 4.263, 21.984], [5.818, 9.184, 23.813], [2.324, 5.377, 22.273], [9.321, 6.74, 23.753], [5.823, 3.938, 23.799], [2.808, 8.746, 11.982], [9.625, 3.007, 16.475], [7.672, 6.859, 15.734], [6.688, 8.901, 14.897], [4.666, 2.062, 15.457], [7.882, 8.773, 18.222], [10.354, 6.64, 15.647], [7.636, 1.996, 16.282], [9.408, 5.818, 20.176], [4.314, 0.48, 15.948], [3.768, 5.511, 13.606], [0.52, 1.02, 18.008], [0.445, 2.542, 13.708], [0.346, 1.289, 15.77], [5.837, 8.033, 19.501], [2.252, 6.13, 14.22], [1.097, 5.806, 13.1], [9.958, 4.384, 12.36], [2.317, 7.798, 14.865], [0.585, 5.945, 18.044], [9.298, 4.506, 18.005], [3.888, 3.987, 16.228]]}, "run_times": ["melt and quench of 2 cells with the learned potential PET-MAD, 64 runs (166 atoms): 2,123 to 7,068 s each on 4 vCPUs (AMD EPYC, Intel Xeon).", "r²SCAN relaxation in VASP, 128 runs (166 atoms): 1,186 to 7,533 s each on 16 vCPUs (AMD EPYC, Intel Xeon).", "HSE06 single point in VASP, 4 runs (166 atoms): 1,596 to 2,105 s each on 16 vCPUs (AMD EPYC)."]}